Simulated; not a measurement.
{"material": "amorphous SiO₂/largely crystalline HfO₂ with an oxide layer of Ca, at 3.6×10¹⁴ cations/cm²", "family": "thinner and thicker dipole layers between amorphous silica and largely crystalline hafnia", "design": {"dopant": "Ca", "codopant": null, "share": 50, "cations": 4}, "added_cations_1e14_per_cm2": {"Ca": 3.63}, "method": "Learned potentials made this structure. NEP89 quenched the two films, and PET-MAD relaxed them, and then, with every mass set to 25 u, melted the middle of the stack at 5000 K, held it at 3200 K for 4.5 ps, cooled it to 1400 K in 9 ps and then to 100 K, and relaxed it. r²SCAN at 500 eV (PAW, Γ point, dipole correction) then relaxed it for up to 12 steps, towards 0.12 eV/Å. Atoms tagged 0 stayed where the potentials put them, and those tagged 2 moved as one body. The undoped stacks' and crystalline oxides' values were calculated beforehand in the DFT code, with the same PAW files. A threshold shift is the vacuum step of a blank, which is the same stack with a layer of HfO₂, less this stack's. The blank's layer has as many cations as this one. What HSE06 adds to the blank is taken from a blank with eight. No cell was tested for whether bonds still join the silica to the hafnia.", "check_against_measurements": "At this dose the method failed its check. With La, Al and Y, mean shifts from the blank were 0.165 V off, where predicting no shift gives 0.166, though the three came out in the measured order. From the stack with no layer, which wasn't the check's zero, they were 0.05 V off. The measured values were interpolated or scaled from other doses, and the other elements and quantities are unchecked at this one. No measured shift was compared for Ca.", "limits": "There is no silicon channel, gate metal or fixed charge, and the layer was put at the interface by hand. The potentials have no explicit long-range electrostatics. PET-MAD's energies favour large dipoles more than r²SCAN's do, so it probably exaggerates differences between layers. The slab's free faces can set its gap. The melt's height is fixed by an assumed volume for each oxide, which the added thickness mostly repeats.", "note": "This is one small glass. Its step scatters from glass to glass by 0.6 to 1.2 V, depending on the layer, so only the mean of many is a prediction. A state's shares are as the DFT code divides it among the atoms, and another division would give other shares.", "zero_of_the_shifts": "The blank only adds HfO₂ to HfO₂, which should shift nothing, yet its vacuum step lies 0.21 ± 0.05 V from that of the stack with no layer, for an unknown cause. So the zero of these shifts is unsure by about that much, and those from the blank were mostly more negative than the measured ones.", "threshold_shift_of_all_cells_V": {"mean": -0.455, "standard_error": 0.08, "cells": 128, "mean_from_the_stack_with_no_layer": -0.241}, "r2SCAN": {"vacuum_step_hafnia_less_silica_eV": -0.243, "slab_gap_eV": 3.393, "highest_filled_state_shares": {"O": 0.95, "Si": 0.01, "Hf": 0.01, "Ca": 0.03}, "lowest_empty_state_shares": {"O": 0.45, "Si": 0.0, "Hf": 0.55, "Ca": 0.0}, "threshold_shift_V": -1.1, "largest_force_left_eV_per_angstrom": 0.073, "dopants": {"Ca": {"effective_coordination_number": 4.86, "oxygen_bond_angstrom": 2.366, "share_of_its_oxygens_on_Si": 0.61, "share_of_its_oxygens_on_Hf": 0.5}}, "Si_O_Si_bridges": 43, "oxygens_on_one_Si": 10, "O_O_bonds": 0}, "structure_from_the_learned_potentials": {"cell_angstrom": [10.5, 10.5, 27.0], "elements": "O O O O O Si Si O Si Si Si O Si Si O O O Si O Si Si O O Si Si Si O O O O O Si O O O O O O O O Si O O O Si O O O O O O O O Si O O O Si Si O Si Si Si O Si O Si O O O O O Hf O O O Hf O Hf O O O O O O O Hf O O O Hf Hf O O O O Hf O O O O O O Hf Hf O Hf O Hf O O Hf O O Hf Hf O O Hf O Hf O Hf O Hf O Hf O O Hf O Hf O O Hf O O O O O O O Hf Hf Ca O Ca O Ca O Ca O", "tags": "10101100000011110010110100110001001100111010000101011100101101001011011021122222121211221221222121211111111222211122211221121112221212122121121111111111", "positions_angstrom": [[0.184, 7.899, 11.337], [6.463, 9.793, 5.077], [7.083, 5.603, 12.727], [7.145, 3.904, 5.458], [4.782, 6.065, 11.404], [9.418, 0.673, 8.852], [5.062, 9.721, 5.915], [4.737, 3.018, 6.001], [2.286, 0.317, 5.994], [1.471, 7.931, 7.263], [6.609, 5.971, 8.35], [3.157, 4.156, 7.731], [3.879, 4.753, 11.294], [0.29, 7.064, 12.818], [1.193, 7.994, 8.855], [3.629, 4.221, 12.797], [5.326, 6.929, 7.975], [5.747, 4.28, 6.192], [0.499, 5.467, 12.637], [3.699, 2.698, 7.19], [0.653, 8.835, 10.137], [4.696, 3.479, 10.534], [3.79, 0.089, 5.358], [4.358, 3.176, 13.934], [8.681, 3.822, 6.025], [6.807, 9.943, 8.344], [9.952, 9.86, 9.615], [4.292, 9.109, 11.645], [4.597, 8.189, 5.805], [6.177, 4.528, 7.743], [0.676, 4.201, 8.369], [3.85, 2.203, 9.889], [8.748, 3.639, 7.645], [8.982, 10.395, 5.137], [9.28, 7.172, 13.48], [6.821, 5.864, 9.957], [1.889, 9.407, 6.706], [8.011, 6.479, 7.629], [9.854, 2.069, 9.523], [7.732, 0.722, 8.864], [2.144, 4.142, 9.028], [4.516, 2.015, 8.409], [3.003, 2.689, 14.636], [9.978, 0.842, 7.354], [9.97, 1.032, 5.738], [5.452, 10.163, 7.454], [8.366, 7.775, 5.315], [2.313, 2.654, 9.701], [2.732, 6.909, 7.011], [1.91, 9.787, 10.518], [0.962, 0.732, 5.13], [2.483, 0.062, 12.95], [3.918, 0.919, 10.79], [3.084, 10.217, 11.512], [9.45, 2.54, 5.378], [2.49, 1.681, 6.868], [6.592, 7.932, 11.8], [7.912, 9.303, 5.656], [5.878, 9.261, 11.225], [6.248, 9.181, 9.635], [9.066, 6.73, 6.369], [6.385, 6.353, 11.497], [4.341, 6.862, 6.666], [4.889, 5.607, 5.761], [6.646, 1.351, 12.869], [9.337, 5.275, 5.688], [9.752, 3.627, 8.962], [6.451, 0.15, 11.751], [0.046, 7.358, 6.699], [2.648, 5.1, 10.25], [9.036, 4.303, 10.194], [7.828, 9.237, 7.289], [9.645, 9.466, 20.383], [0.373, 4.143, 16.577], [1.743, 2.001, 17.783], [0.258, 0.717, 20.104], [6.976, 7.716, 21.474], [5.825, 2.466, 21.914], [4.385, 2.464, 20.394], [3.017, 9.458, 21.856], [9.643, 9.366, 18.283], [0.573, 5.967, 21.919], [5.608, 0.55, 16.862], [5.825, 5.97, 21.914], [8.638, 4.91, 15.284], [9.51, 2.47, 18.26], [6.977, 4.217, 21.479], [3.016, 5.961, 21.867], [4.057, 9.249, 18.273], [0.258, 4.215, 20.107], [9.642, 2.467, 20.386], [2.192, 7.962, 18.023], [2.98, 0.715, 19.908], [5.505, 4.214, 20.098], [3.016, 2.457, 21.872], [3.196, 7.584, 16.404], [9.644, 5.967, 20.382], [5.301, 3.911, 14.993], [0.573, 2.464, 21.923], [0.544, 2.704, 13.582], [6.697, 8.724, 17.767], [7.582, 2.443, 12.157], [1.485, 7.647, 13.713], [3.359, 0.655, 17.538], [7.796, 6.469, 14.527], [5.49, 8.603, 15.255], [1.608, 1.275, 14.365], [5.506, 7.713, 20.088], [4.388, 5.963, 20.393], [2.983, 7.702, 19.908], [8.264, 2.47, 21.851], [8.468, 7.896, 17.733], [4.636, 2.446, 18.245], [4.669, 5.984, 18.266], [1.725, 7.712, 21.493], [1.723, 4.212, 21.499], [8.233, 4.216, 19.895], [1.445, 6.133, 18.226], [5.21, 4.392, 16.955], [8.233, 0.721, 19.894], [6.974, 0.717, 21.477], [9.112, 5.996, 18.129], [10.489, 0.72, 17.509], [8.264, 9.467, 21.844], [1.851, 4.176, 17.908], [0.191, 0.68, 15.622], [6.851, 1.495, 18.069], [2.98, 4.204, 19.915], [0.574, 9.464, 21.921], [4.39, 9.463, 20.385], [7.039, 3.349, 17.333], [1.725, 0.712, 21.495], [3.226, 4.44, 16.618], [0.261, 7.717, 20.099], [8.982, 4.241, 17.172], [5.825, 9.466, 21.907], [8.265, 5.97, 21.846], [1.562, 9.858, 17.843], [8.235, 7.714, 19.892], [8.195, 0.572, 16.968], [8.239, 8.163, 15.745], [5.503, 0.716, 20.092], [6.944, 9.929, 15.744], [5.145, 7.632, 17.048], [3.231, 8.772, 14.45], [7.16, 0.596, 14.188], [1.552, 4.602, 14.453], [2.98, 0.234, 15.692], [9.43, 3.864, 12.524], [5.164, 2.015, 13.142], [7.105, 3.081, 10.106], [6.292, 6.102, 16.26]]}, "structure_after_r2SCAN": {"cell_angstrom": [10.5, 10.5, 27.0], "elements": "O O O O O Si Si O Si Si Si O Si Si O O O Si O Si Si O O Si Si Si O O O O O Si O O O O O O O O Si O O O Si O O O O O O O O Si O O O Si Si O Si Si Si O Si O Si O O O O O Hf O O O Hf O Hf O O O O O O O Hf O O O Hf Hf O O O O Hf O O O O O O Hf Hf O Hf O Hf O O Hf O O Hf Hf O O Hf O Hf O Hf O Hf O Hf O O Hf O Hf O O Hf O O O O O O O Hf Hf Ca O Ca O Ca O Ca O", "tags": "10101100000011110010110100110001001100111010000101011100101101001011011021122222121211221221222121211111111222211122211221121112221212122121121111111111", "positions_angstrom": [[0.328, 8.015, 11.326], [6.463, 9.793, 5.077], [7.075, 5.584, 12.648], [7.145, 3.904, 5.458], [4.771, 6.145, 11.344], [9.408, 0.7, 8.852], [5.062, 9.721, 5.915], [4.737, 3.018, 6.001], [2.286, 0.317, 5.994], [1.471, 7.931, 7.263], [6.609, 5.971, 8.35], [3.157, 4.156, 7.731], [3.883, 4.822, 11.226], [0.357, 7.022, 12.691], [1.176, 7.976, 8.836], [3.653, 4.271, 12.718], [5.326, 6.929, 7.975], [5.747, 4.28, 6.192], [0.537, 5.448, 12.387], [3.699, 2.698, 7.19], [0.7, 8.902, 10.074], [4.708, 3.558, 10.467], [3.79, 0.089, 5.358], [4.415, 3.213, 13.827], [8.681, 3.822, 6.025], [6.807, 9.943, 8.344], [9.955, 9.886, 9.597], [4.289, 9.115, 11.53], [4.597, 8.189, 5.805], [6.177, 4.528, 7.743], [0.676, 4.201, 8.369], [3.866, 2.257, 9.885], [8.748, 3.639, 7.645], [8.982, 10.395, 5.137], [9.338, 7.158, 13.294], [6.824, 5.871, 9.94], [1.889, 9.407, 6.706], [8.011, 6.479, 7.629], [9.843, 2.096, 9.516], [7.723, 0.732, 8.843], [2.141, 4.166, 9.021], [4.516, 2.015, 8.409], [3.082, 2.704, 14.538], [9.978, 0.842, 7.354], [9.97, 1.032, 5.738], [5.452, 10.163, 7.454], [8.366, 7.775, 5.315], [2.324, 2.692, 9.714], [2.732, 6.909, 7.011], [1.988, 9.874, 10.275], [0.962, 0.732, 5.13], [2.409, 0.014, 12.77], [3.969, 0.974, 10.775], [3.098, 10.239, 11.367], [9.45, 2.54, 5.378], [2.49, 1.681, 6.868], [6.6, 7.946, 11.797], [7.912, 9.303, 5.656], [5.891, 9.261, 11.181], [6.282, 9.125, 9.604], [9.066, 6.73, 6.369], [6.378, 6.376, 11.463], [4.341, 6.862, 6.666], [4.889, 5.607, 5.761], [6.679, 1.408, 12.718], [9.337, 5.275, 5.688], [9.754, 3.653, 8.965], [6.45, 0.163, 11.657], [0.046, 7.358, 6.699], [2.656, 5.168, 10.191], [9.024, 4.363, 10.156], [7.828, 9.237, 7.289], [9.784, 9.563, 20.097], [0.484, 4.257, 16.315], [1.864, 2.076, 17.456], [0.396, 0.813, 19.818], [7.115, 7.812, 21.188], [5.964, 2.563, 21.627], [4.524, 2.561, 20.108], [3.156, 9.554, 21.57], [9.781, 9.428, 17.999], [0.712, 6.063, 21.633], [5.708, 0.624, 16.601], [5.964, 6.066, 21.627], [8.718, 4.906, 15.011], [9.67, 2.567, 17.984], [7.116, 4.314, 21.193], [3.154, 6.058, 21.581], [4.19, 9.328, 17.988], [0.397, 4.311, 19.821], [9.781, 2.563, 20.1], [2.277, 8.041, 17.772], [3.118, 0.811, 19.622], [5.644, 4.311, 19.812], [3.155, 2.553, 21.586], [3.311, 7.642, 16.179], [9.782, 6.063, 20.096], [5.408, 3.968, 14.815], [0.712, 2.56, 21.637], [0.641, 2.754, 13.386], [6.822, 8.818, 17.498], [7.585, 2.487, 11.967], [1.57, 7.447, 13.66], [3.47, 0.721, 17.242], [7.839, 6.502, 14.378], [5.613, 8.642, 14.995], [1.666, 1.315, 14.177], [5.645, 7.809, 19.802], [4.527, 6.059, 20.107], [3.122, 7.799, 19.622], [8.403, 2.567, 21.565], [8.592, 7.968, 17.479], [4.768, 2.558, 17.96], [4.8, 6.076, 18.01], [1.864, 7.808, 21.207], [1.862, 4.308, 21.213], [8.372, 4.313, 19.608], [1.542, 6.215, 17.988], [5.317, 4.447, 16.777], [8.372, 0.817, 19.608], [7.112, 0.814, 21.191], [9.229, 6.077, 17.836], [10.605, 0.792, 17.269], [8.403, 9.564, 21.558], [1.949, 4.257, 17.66], [0.245, 0.682, 15.379], [6.947, 1.562, 17.816], [3.119, 4.301, 19.629], [0.713, 9.561, 21.634], [4.529, 9.559, 20.099], [7.164, 3.412, 17.094], [1.864, 0.809, 21.209], [3.34, 4.544, 16.401], [0.4, 7.814, 19.813], [9.092, 4.309, 16.92], [5.964, 9.563, 21.621], [8.404, 6.067, 21.56], [1.69, 9.956, 17.603], [8.374, 7.811, 19.606], [8.294, 0.64, 16.74], [8.359, 8.244, 15.496], [5.642, 0.813, 19.806], [7.06, 9.982, 15.522], [5.25, 7.725, 16.814], [3.295, 8.748, 14.228], [7.289, 0.703, 14.009], [1.645, 4.696, 14.254], [3.076, 0.217, 15.424], [9.412, 3.903, 12.513], [5.196, 2.049, 13.016], [7.098, 3.158, 9.978], [6.447, 6.177, 16.063]]}, "run_times": ["melt and quench of 2 cells with the learned potential PET-MAD, 64 runs (152 atoms): 1,801 to 5,402 s each on 4 vCPUs (AMD EPYC, Intel Xeon).", "r²SCAN relaxation, 128 runs (152 atoms): 85 to 883 s each on 16 vCPUs (AMD EPYC, Intel Xeon).", "HSE06 single point, 4 runs (152 atoms): 352 to 643 s each on 16 vCPUs (AMD EPYC, Intel Xeon)."]}